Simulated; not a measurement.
{"formula": "Cd3SiO5", "space_group": "P4/nmm", "property": "dielectric response", "method": {"name": "r²SCAN perturbation theory, at 0 K", "program": "dft", "known_error": "In our tests against measurements, in r²SCAN, electronic permittivities of main-group and closed-shell compounds were typically 4% too high (65 crystals), and static ones under 20 were 4% off (85, mostly measured at room temperature)."}, "notes": ["The indices and the reflectance, at normal incidence, hold well below the gap and above the vibrations, and the polarisability is by Clausius and Mossotti's relation. A single permittivity is a mean over directions, and the single index and the reflectance follow from the mean electronic permittivity. The principal indices are listed lowest first, and the birefringence is their spread.", "Tensors have x along a and y in the plane of a and b, and a Born tensor is that of the atom at its site's listed position, with a row for each direction of the field. An element's sites are numbered in the structure's order.", "The listed frequencies are harmonic, at Γ and transverse, with each degenerate set given once. Stability away from Γ wasn't calculated.", "The remaining notes are on the crystal's structure and ground state.", "The gap of an oxide of Zn, Cd, In or tetravalent Sn in r²SCAN is often half the real one."], "values": {"static_permittivity": 15.9, "electronic_permittivity": 4.03, "ionic_permittivity": 11.9, "refractive_index": 2.01, "principal_refractive_indices": [1.995, 2.012, 2.012], "birefringence": 0.018, "reflectance_below_the_gap": 0.112, "electronic_polarisability_Å3_per_formula_unit": 14.0, "static_permittivity_tensor": [[19.2, 0, 0], [0, 19.2, 0], [0, 0, 9.39]], "electronic_permittivity_tensor": [[4.05, 0, 0], [0, 4.05, 0], [0, 0, 3.98]], "born_charges_e": [{"site": "Cd1", "mean": 2.3, "tensor": [[2.19, 0, 0], [0, 2.19, 0], [0, 0, 2.52]]}, {"site": "Cd2", "mean": 2.46, "tensor": [[2.55, 0.28, 0.13], [0.28, 2.55, 0.13], [0.09, 0.09, 2.28]]}, {"site": "Si", "mean": 3.2, "tensor": [[3.08, 0, 0], [0, 3.08, 0], [0, 0, 3.44]]}, {"site": "O1", "mean": -2.14, "tensor": [[-2.18, 0, 0], [0, -2.18, 0], [0, 0, -2.06]]}, {"site": "O2", "mean": -2.07, "tensor": [[-1.72, 0, 0], [0, -2.37, -0.53], [0, -0.51, -2.12]]}], "infrared_active_frequencies_cm-1": [68, 94, 142, 153, 156, 215, 261, 262, 313, 464, 486, 531, 895, 952], "permittivity_that_each_adds": [4.91, 0.19, 0.15, 0.29, 0.22, 4.0, 1.0, 0.08, 0.03, 0.15, 0.26, 0.14, 0.31, 0.15], "other_optical_frequencies_cm-1": [44, 83, 93, 112, 127, 154, 155, 169, 184, 296, 312, 327, 364, 435, 435, 438, 488, 500, 511, 850, 863, 898, 898], "highest_polar_longitudinal_frequency_cm-1": 1012}, "structure": {"origin_choice": 2, "cell": {"a": 6.827, "c": 4.997}, "sites": [["Cd", "2c", 0.25, 0.25, 0.4647], ["Cd", "4d", 0, 0, 0], ["Si", "2b", 0.75, 0.25, 0.5], ["O", "2c", 0.25, 0.25, 0.8938], ["O", "8i", 0.25, 0.5607, 0.3008]], "relaxed_in": "r²SCAN", "starting_structure": "a calculated one from the Materials Project"}, "ground_state": {"method": "r²SCAN", "program": "dft", "energy_above_hull_meV_per_atom": 1, "magnetic_order": "none"}, "notes_on_the_results": {"notes": ["Of the 11.9 that the ions add to the mean permittivity, 4.91 comes from the vibration at 68 cm⁻¹ (kinetic energy 92% Cd), 4.00 from that at 215 cm⁻¹ (70% O and 27% Cd) and 1.00 from that at 261 cm⁻¹ (47% O, 36% Cd and 17% Si). The polar vibrations' mean frequency, weighted by what each adds and taken over inverse squares, is 99 cm⁻¹.", "The lowest optical vibration's kinetic energy is 100% Cd, and the highest one's 60% O and 40% Si.", "The structure's symmetry forbids piezoelectricity."]}, "run_times": {"this_property": ["r²SCAN DFPT Γ-point phonons, permittivity and Born charges with their ground state (18 atoms, 72 k-points, further k-points of its own for the field's response): 83 s on 16 vCPUs (AMD EPYC)."]}}